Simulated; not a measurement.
{"property": "how strain changes a point defect's energies", "host": "hcp Ti", "formula": "Ti", "defect": "Sb on a site of Ti", "symbol": "Sb_Ti", "method": "Plane-wave PAW DFT, in a supercell of 96 sites with 6×6×4 k-points, Methfessel–Paxton smearing of 0.2 eV and the defect's own symmetry, at 0 K and without vibrations, dispersion or spin–orbit coupling. It started on that site and was rattled and relaxed, and no other site was searched. PBEsol relaxed the atoms to 0.005 eV/Å without strain, and to 0.01 at each strain of the series. r²SCAN and RPBE each moved the atoms again, without strain. Each method has its own lattice and elastic constants, and its cutoff's middle is 390 eV in PBEsol, 450 eV in r²SCAN and 390 eV in RPBE. Each relaxed cell was searched for lower electronic states of that symmetry. A strained one starts from the unstrained structure and magnetic order, so another form may come lower under strain. Dipoles come from the stress less the perfect supercell's, averaged over the defect's own symmetry.", "known_error": "On about 4×4×4 k-points the main method (PBEsol, or RPBE in Fe, Co and Ni) missed 63 measured volumes of solutes and vacancies in elemental metals by just over 25% of their mean size on average, with every clear sign right, which narrowly fails a mark that was set beforehand. It was worst in iron and for both vacancies that were checked, whose contractions came out about twice the measured ones. No compound was checked. The series' departures from straight lines depend on the k-mesh, and are unsure.", "definitions": "Strain and stress are positive in tension. The conventional cell's a lies along x and its b in the plane of x and y, and tensors are listed as xx, yy, zz, yz, xz and xy. The elastic dipole is minus the formation energy's slope in the strain, with the atoms' chemical potentials fixed. The relaxation volume is that energy's slope in the pressure, where 1 Å³ is 6.24 meV/GPa. It's the crystal's change of volume at a fixed number of sites. An atom's listed neighbours are only its nearest, and may leave out bonds that are over about a tenth longer. Under biaxial strain the crystal is a film on the named plane with a free face, and under uniaxial stress a bar along the named direction with free sides, both by linear elasticity.", "notes": ["In this host the slopes under biaxial strain or uniaxial stress may depend on the k-mesh. In three of eight repeats on a finer k-mesh in non-cubic metals, a single defect's slope under biaxial strain or uniaxial stress moved by 12 to 17%, while its volume held."], "host_crystal": {"space_group": "P6_3/mmc", "a_b_c_Å": {"PBEsol": [2.901, 2.901, 4.589], "r²SCAN": [2.935, 2.935, 4.637], "RPBE": [2.967, 2.967, 4.695]}, "volume_per_atom_Å3": {"PBEsol": 16.72, "r²SCAN": 17.3, "RPBE": 17.89}, "bulk_modulus_GPa": {"PBEsol": 120, "r²SCAN": 118, "RPBE": 106}, "elastic_constants_in_PBEsol_GPa": {"C11": 178, "C12": 95, "C13": 82, "C33": 201, "C44": 41, "C66": 41}}, "structure_in_PBEsol": {"point_group_within_0.04_Å": "-6m2", "in_words": "One Sb has 12 Ti at 2.87 to 2.91 Å, and lies on a site of Ti, which in the perfect crystal has 12 neighbours at a mean 2.87 Å.", "nearest_atoms_Å": ["Sb 0.00 0.00 0.00", "Ti 1.45 -0.84 2.33", "Ti 1.45 -0.84 -2.33", "Ti 0.00 1.68 2.33", "Ti -1.45 -0.84 2.33", "Ti 0.00 1.68 -2.33", "Ti -1.45 -0.84 -2.33", "Ti -1.48 2.51 0.00", "Ti -2.91 0.03 0.00", "Ti 1.43 -2.53 0.00", "Ti 2.91 0.03 0.00", "Ti -1.43 -2.53 0.00", "Ti 1.48 2.51 0.00"]}, "elastic_dipole_eV": {"PBEsol": [1.5, 1.5, 3.6, 0.0, 0.0, 0.0], "r²SCAN": [1.2, 1.2, 3.3, 0.0, 0.0, 0.0], "RPBE": [1.2, 1.2, 3.2, 0.0, 0.0, 0.0]}, "relaxation_volume_Å3": {"PBEsol": 2.9, "r²SCAN": 2.6, "RPBE": 2.8}, "slopes_of_the_formation_energy": {"meV_per_%_of_biaxial_strain": {"(0 0 1)": {"PBEsol": 0, "r²SCAN": 1, "RPBE": 0}}, "meV_per_%_of_strain_under_uniaxial_stress": {"[1 0 0]": {"PBEsol": 0, "r²SCAN": 0, "RPBE": 0}}}, "agreement_of_the_methods": "Each of the defect's volumes and slopes has 3 methods. Of the 1 that aren't close to zero, they agree on every sign, and their range is a median 10% of the largest size.", "series_in_PBEsol": {"hydrostatic_pressure": {"volume_change_%": [-1.5, 0.0, 1.5], "pressure_GPa": [1.85, 0.0, -1.74], "defect": {"change_in_formation_energy_meV": [33, 0, -31], "mean_distance_from_Sb_to_its_12_nearest_Ti_Å": [2.876, 2.89, 2.905]}}, "biaxial_strain_on_(0 0 1)": {"strain_%": [-2.0, -1.0, 0.0, 1.0, 2.0], "stress_GPa": [-4.26, -2.1, 0.0, 2.02, 3.93], "volume_change_per_unit_strain": 1.18, "defect": {"change_in_formation_energy_meV": [16, 4, 0, 4, 12], "mean_distance_from_Sb_to_its_12_nearest_Ti_Å": [2.87, 2.88, 2.89, 2.9, 2.907]}}, "uniaxial_stress_along_[1 0 0]": {"strain_%": [-1.0, 0.0, 1.0], "stress_GPa": [-1.24, 0.0, 1.11], "volume_change_per_unit_strain": 0.34, "defect": {"change_in_formation_energy_meV": [-2, 0, -1], "mean_distance_from_Sb_to_its_12_nearest_Ti_Å": [2.888, 2.89, 2.894]}}}, "run_times": ["PBEsol relaxation, in the DFT code (96 atoms): 65 s on 32 vCPUs (Intel Xeon).", "PBEsol relaxation and search for lower states of the perfect supercell, in the DFT code (96 atoms): 93 s on 32 vCPUs (AMD EPYC).", "PBEsol relaxation and search for lower states, in the DFT code (96 atoms): 411 s on 32 vCPUs (AMD EPYC 9755).", "PBEsol relaxations and searches for lower states under strain of the perfect supercell, in the DFT code, 3 runs (96 atoms): 123 to 207 s each on 32 vCPUs (AMD EPYC).", "PBEsol relaxations and searches for lower states under strain, in the DFT code, 3 runs (96 atoms): 957 to 2,505 s each on 32 vCPUs (Intel Xeon).", "r²SCAN relaxation and search for lower states of the perfect supercell, in the DFT code (96 atoms): 90 s on 32 vCPUs (AMD EPYC).", "r²SCAN relaxation and search for lower states, in the DFT code (96 atoms): 533 s on 32 vCPUs (Intel Xeon).", "RPBE relaxation and search for lower states of the perfect supercell, in the DFT code (96 atoms): 54 s on 32 vCPUs (AMD EPYC).", "RPBE relaxation and search for lower states, in the DFT code (96 atoms): 483 s on 32 vCPUs (Intel Xeon)."]}